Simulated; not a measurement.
{"formula": "TaW6Mo", "space_group": "P4/mmm", "property": "relaxed structure and formation energy", "method": {"name": "r²SCAN", "program": "dft", "known_error": "On alloys and other crystals with few anions or none in our tests, it missed measured formation enthalpies by 0.05 eV per atom and volumes by 1.5% on average. Its competing phases and elements may have used any of our builds. Put on one zero, their energies agreed within 0.13 meV per atom in nine of ten, but about one magnetic run in fifty ended in another state."}, "notes": ["A learned potential took the relaxation's first steps, and DFT finished it. No distortion of lower symmetry was looked for, except any that an order of spins or orbitals brings, so the crystal may be unstable against one.", "The values with spin–orbit coupling rest on a further run, with no atom moved. All the others leave it out.", "The hull is built from a list of measured and predicted phases of these elements, in the same method. Most of those were relaxed by a learned potential and then loosely by DFT, which in a few left the potential's cell as it was.", "In our tests the cohesive energies of 22 transition metals missed by 0.4 eV per atom on average, and a compound carries its elements' errors in proportion.", "The states at the Fermi level are averaged over about 0.1 eV.", "A label such as W1 counts that element's sites, in the structure's order.", "The formation energy is relative to bcc Ta, bcc W and bcc Mo.", "Our list of phases has no other structure of this formula, so none was compared."], "values": {"formation_energy_eV_per_atom": -0.055, "energy_above_hull_meV_per_atom": 10, "cohesive_energy_eV_per_atom": 7.73, "band_gap_eV": 0.0, "states_at_fermi_level_per_eV_per_atom": 0.34, "unenhanced_sommerfeld_coefficient_mJ_per_K2_per_mol_of_atoms": 0.79, "density_g_per_cm3": 17.8, "volume_Å3_per_atom": 16.09, "magnetic_order": "none", "formation_energy_with_spin_orbit_eV_per_atom": -0.053, "band_gap_with_spin_orbit_eV": 0.0, "states_at_fermi_level_with_spin_orbit_per_eV_per_atom": 0.35, "dimensions_of_bonding": 3, "is_polar": false, "nearest_neighbours_Å": {"W–Mo": 2.74, "W–W": 2.74, "Ta–W": 2.76}, "neighbours": {"Ta": "14 W (8 at 2.76, 4 at 3.18 and 2 at 3.19 Å)", "W1": "8 W at 2.74 Å, 4 Mo at 3.18 Å and 2 Ta at 3.19 Å", "W2": "8 W at 2.76 Å, 4 Ta at 3.18 Å and 2 Mo at 3.19 Å", "W3": "10 W (4 at 2.74 to 2.76 and 6 at 3.15 to 3.22 Å), 2 Mo at 2.74 Å and 2 Ta at 2.76 Å", "Mo": "14 W (8 at 2.74, 4 at 3.18 and 2 at 3.19 Å)"}, "lowest_mixture_of_other_formulas": [{"formula": "TaW5", "space_group": "Cmmm", "share_of_atoms": 0.375, "formation_energy_eV_per_atom": -0.076, "structure_is_from": "Alexandria"}, {"formula": "W", "share_of_atoms": 0.344}, {"formula": "Ta2W3Mo4", "space_group": "P-3m1", "share_of_atoms": 0.281, "formation_energy_eV_per_atom": -0.131, "structure_is_from": "Alexandria"}], "energy_above_that_mixture_meV_per_atom": 10}, "structure": {"cell": {"a": 4.494, "c": 6.371}, "sites": [["Ta", "1a", 0, 0, 0], ["W", "1b", 0, 0, 0.5], ["W", "1c", 0.5, 0.5, 0], ["W", "4i", 0, 0.5, 0.2528], ["Mo", "1d", 0.5, 0.5, 0.5]], "relaxed_in": "r²SCAN", "before_relaxation": {"source": "a calculated one from the Open Quantum Materials Database", "space_group": "P4/mmm", "cell": {"a": 4.515, "c": 6.394}, "sites": [["Ta", "1a", 0, 0, 0], ["W", "1b", 0, 0, 0.5], ["W", "1c", 0.5, 0.5, 0], ["W", "4i", 0, 0.5, 0.2525], ["Mo", "1d", 0.5, 0.5, 0.5]]}}, "notes_on_the_results": {"notes": ["The relaxed crystal is itself among the listed phases, one from OQMD.", "No lower state came from starting with parallel spins."]}, "run_times": {"relaxation_and_ground_state": ["The learned potential PET-MAD, first guess at the structure, which DFT may not use (8 atoms): 14 s on 4 vCPUs (AMD EPYC).", "r²SCAN single point, 5 runs (8 atoms): from 6 s (256 k-points, light settings) to 12 s (640 k-points) on 4 vCPUs (AMD EPYC), summing to 46 s.", "r²SCAN relaxation (8 atoms, 256 k-points, 4 steps): 11 s on 4 vCPUs (AMD EPYC).", "r²SCAN relaxation (8 atoms, 640 k-points, 4 steps): 9 s on 16 vCPUs (AMD EPYC).", "r²SCAN single point with band energies (8 atoms, 360 k-points, bands at 186 k-points): 19 s on 4 vCPUs (AMD EPYC).", "r²SCAN single point with density of states (8 atoms, 245 k-points, 1,960-point k-mesh for the density of states): 13 s on 4 vCPUs (AMD EPYC).", "r²SCAN+SOC single point with density of states (8 atoms, 245 k-points, 1,960-point k-mesh for the density of states): 23 s on 16 vCPUs (AMD EPYC).", "Together these used 15 vCPU-minutes."]}}